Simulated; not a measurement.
{"formula": "Li7Ni5O12", "space_group": "C2", "property": "magnetic ground state among collinear orders", "method": {"name": "r²SCAN+U (U = 2.4 eV on Ni)", "program": "dft", "known_error": "On oxides and halides with a U in our tests, it told rightly whether a magnet has a net moment or is an antiferromagnet in 158 of 184, missed measured ordered moments by 0.3 μB on average, and gave an order to 10 of 11 that really have none. Its competing phases and elements may have used any of our builds. Put on one zero, their energies agreed within 0.13 meV per atom in nine of ten, but about one magnetic run in fifty ended in another state."}, "notes": ["The moments are spins alone, and a site's is that within a sphere whose radius is about 0.4 of its atom's shortest bond.", "A label such as Ni4 counts that element's sites, in the structure's order.", "In our tests on oxides of divalent Mn or Ni, the gap in r²SCAN with a U was mostly too narrow, by up to 1.8 eV."], "caution": "Some of these results are doubtful; see the notes after them.", "values": {"magnetic_order": "antiferromagnetic", "kind_of_order_is_decided_in_this_method": true, "net_moment_μB_per_formula_unit": 0.0, "site_moments_μB": {"Ni4": [1.66, -1.66], "Ni5": [1.0, -1.0], "O2": [0.09, -0.09, 0.0], "O3": [0.12, -0.12, 0.02, -0.02]}, "list_of_orders": [{"order": "the ground state's order (spins opposed in all of the Ni4–Ni5 pairs at 2.81 Å, half at 2.84 Å and all of the Ni4–Ni4 pairs at 9.52 Å)", "energy_meV_per_magnetic_atom": -2.4}, {"order": "spins opposed in all of the Ni4–Ni5 pairs at 2.81 Å, half at 2.84 Å and none of the Ni4–Ni4 pairs at 9.52 Å", "energy_meV_per_magnetic_atom": -2.3}, {"order": "spins opposed in none of the Ni4–Ni5 pairs at 2.81 Å, all at 2.84 Å and none of the Ni4–Ni4 pairs at 9.52 Å", "energy_meV_per_magnetic_atom": -2.0}, {"order": "parallel spins", "energy_meV_per_magnetic_atom": 0}]}, "structure": {"cell": {"a": 4.886, "b": 8.528, "c": 9.516, "beta": 100}, "sites": [["Li", "2a", 0, 0, 0], ["Li", "4c", 0.2439, 0.0046, 0.7534], ["Li", "4c", 0.244, 0.8334, 0.2464], ["Li", "4c", 0.2451, 0.1633, 0.247], ["Ni", "2a", 0, 0.3335, 0], ["Ni", "2a", 0, 0.6667, 0], ["Ni", "2b", 0, 0.1636, 0.5], ["Ni", "2b", 0, 0.4995, 0.5], ["Ni", "2b", 0, 0.829, 0.5], ["O", "4c", 0.1034, 0.4998, 0.8892], ["O", "4c", 0.1128, 0.0068, 0.3841], ["O", "4c", 0.142, 0.3196, 0.3912], ["O", "4c", 0.1415, 0.1802, 0.8907], ["O", "4c", 0.1416, 0.8202, 0.8897], ["O", "4c", 0.1497, 0.6686, 0.3837]], "relaxed_in": "r²SCAN+U (U = 2.4 eV on Ni)", "starting_structure": "a calculated one from the Alexandria database"}, "ground_state": {"method": "r²SCAN+U", "program": "dft", "energy_above_hull_meV_per_atom": 7}, "notes_on_the_results": {"notes": ["By their coarse meshes of k-points, the list's energies can be several meV off.", "Spins are opposed in all of the Ni4–Ni5 pairs at 2.81 Å and in half at 2.84 Å. The spins form (1 1 −1) layers 1.3 to 2.7 Å apart, two up and two down.", "This is the lowest state found from 14 collinear starts. The list's distances and energies, per magnetic atom, are from rougher runs with fewer k-points, on the structure relaxed from parallel spins. With the full k-points, and relaxed only where that promised a gain, this state lies 2.4 meV per magnetic atom below parallel spins. Relaxing this order promised next to no gain, so its structure is the one to which the parallel start relaxed. The list leaves out further states, from −1.9 up. The atoms that count as magnetic here are 2/5 of the Ni.", "The electrons with a U may settle in several states, and this is the lowest that a search found in this cell."]}}